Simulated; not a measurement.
{"formula": "KCaPdF6", "space_group": "Imma", "property": "relaxed structure and formation energy", "method": {"name": "r²SCAN", "program": "dft", "known_error": "On oxides and halides in our tests, it missed measured formation enthalpies by 0.07 eV per atom and volumes by 1% on average. Its competing phases and elements may have used any of our builds. Put on one zero, their energies agreed within 0.13 meV per atom in nine of ten, but about one magnetic run in fifty ended in another state."}, "notes": ["A learned potential took the relaxation's first steps, and DFT finished it. No distortion of lower symmetry was looked for, except any that an order of spins or orbitals brings, so the crystal may be unstable against one.", "The hull is built from a list of measured and predicted phases of these elements, in the same method. Most of those were relaxed by a learned potential and then loosely by DFT, which in a few left the potential's cell as it was.", "In our tests the cohesive energies of 22 transition metals missed by 0.4 eV per atom on average, and a compound carries its elements' errors in proportion.", "A label such as F1 counts that element's sites, in the structure's order.", "The formation energy is relative to bcc K, fcc Ca, fcc Pd (ferromagnetic in r²SCAN, unlike the real metal; the moments lower that metal by about 10 meV per Pd atom) and F₂ molecules.", "Our list of phases has no other structure of this formula, so none was compared.", "r²SCAN can choose the wrong magnetic order, or give one to a crystal that really has none."], "caution": "Some of these results are doubtful; see the notes after them.", "structure": {"cell": {"a": 7.29, "b": 7.611, "c": 10.13}, "sites": [["K", "4e", 0, 0.25, 0.6488], ["Ca", "4c", 0.25, 0.25, 0.25], ["Pd", "4a", 0, 0, 0], ["F", "4e", 0, 0.25, 0.0975], ["F", "4e", 0, 0.25, 0.3742], ["F", "16j", 0.189, 0.0357, 0.8659]], "relaxed_in": "r²SCAN", "before_relaxation": {"source": "a calculated one from the Alexandria database", "space_group": "Imma", "cell": {"a": 7.383, "b": 7.901, "c": 10.236}, "sites": [["K", "4e", 0, 0.25, 0.6438], ["Ca", "4c", 0.25, 0.25, 0.25], ["Pd", "4a", 0, 0, 0], ["F", "4e", 0, 0.25, 0.0826], ["F", "4e", 0, 0.25, 0.3704], ["F", "16j", 0.1906, 0.0288, 0.8649]]}}, "values": {"formation_energy_eV_per_atom": -2.756, "energy_above_hull_meV_per_atom": 62, "cohesive_energy_eV_per_atom": 4.12, "band_gap_eV": 1.62, "gap_is_direct": false, "least_direct_gap_eV": 1.64, "density_g_per_cm3": 3.54, "volume_Å3_per_atom": 15.61, "magnetic_order": "antiferromagnetic", "kind_of_order_is_decided_in_this_method": true, "net_moment_μB_per_formula_unit": 0.0, "dimensions_of_bonding": 3, "is_polar": false, "nearest_neighbours_Å": {"Pd–F": 1.95, "Ca–F": 2.21, "K–F": 2.78}, "neighbours": {"K": "9 F (1 at 2.78, 4 at 2.80 and 4 at 3.06 Å)", "Ca": "8 F (2 at 2.21, 2 at 2.39 and 4 at 2.51 Å)", "Pd": "6 F (4 at 1.95 and 2 at 2.14 Å) [PdF₆ octahedron, angles 79 to 101°]", "F1": "2 Pd at 2.14 Å (125° apart) and 2 Ca at 2.39 Å", "F2": "2 Ca at 2.21 Å (111° apart) and 1 K at 2.78 Å", "F3": "1 Pd at 1.95 Å, 1 Ca at 2.51 Å and 2 K at 2.80 and 3.06 Å"}, "shortest_distances_of_other_pairs_Å": {"Ca–Ca": 3.64, "Ca–Pd": 3.65, "Pd–Pd": 3.81}, "lowest_mixture_of_other_formulas": [{"formula": "K2PdF6", "space_group": "P-3m1", "share_of_atoms": 0.5, "formation_energy_eV_per_atom": -2.335, "structure_is_from": "the Materials Project"}, {"formula": "CaF2", "space_group": "Fm-3m", "share_of_atoms": 0.333, "formation_energy_eV_per_atom": -4.245, "structure_is_from": "the Materials Project"}, {"formula": "PdF2", "space_group": "Pa-3", "share_of_atoms": 0.167, "formation_energy_eV_per_atom": -1.412, "structure_is_from": "the Materials Project"}], "energy_above_that_mixture_meV_per_atom": 62}, "notes_on_the_results": {"notes": ["Through its 8 F, Ca shares edges with 2 Ca and 4 Pd. Through its 6 F, Pd shares edges with 4 Ca, and corners with 2 Pd (Pd–F–Pd 125°). That count leaves out K.", "The PdF₂ in the mixture lies 2 meV per atom below its usual form, which is in space group P4_2/mnm (COD 2310524).", "The band gap is indirect, from the zone-boundary point k = (0, 0.5, 0.5) to a point near k = (0.5, 0.5, 0.49). The least direct gap lies at a point near k = (0.5, 0.5, 0.49). Here k is in the reciprocal axes of the conventional cell.", "Without a U, the gap in r²SCAN of a compound with moments on an open d shell can be several times too narrow."]}, "run_times": {"relaxation_and_ground_state": ["The learned potential PET-MAD, first guess at the structure, which DFT may not use (18 atoms): 15 s on 4 vCPUs (AMD EPYC).", "r²SCAN single point, 4 runs (18 atoms): from 16 s (4×4×4 k-mesh, light settings) to 24 s (72 k-points, spin-polarised, light settings) on 4 vCPUs (Intel Xeon), summing to 84 s.", "r²SCAN single point, 11 runs (spin-polarised): from 9 s (18 atoms, 5×5×5 k-mesh) to 41 s (36 atoms, 32 k-points, light settings) on 16 vCPUs (Intel Xeon), summing to 3.9 min.", "r²SCAN relaxation, 2 runs (18 atoms, spin-polarised): 13 s (45 k-points, 6 steps) and 20 s (4×4×4 k-mesh, 7 steps) on 16 vCPUs (Intel Xeon).", "r²SCAN single point with band energies, 3 runs (18 atoms, 5×5×5 k-mesh, spin-polarised): from 17 s (bands at 30 k-points) to 32 s (bands at 46 k-points) on 16 vCPUs (Intel Xeon), summing to 76 s.", "Together these used 98 vCPU-minutes."]}}